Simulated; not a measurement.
{"formula": "RbTlCu2Cl4", "space_group": "I222", "property": "spin–orbit splittings at the band edges", "method": {"name": "r²SCAN with spin–orbit coupling", "program": "dft", "known_error": "In our tests on 11 semiconductors with no atom heavier than tellurium, r²SCAN's split-off energies were typically 5% under the measured ones (in Carrier and Wei, arXiv:cond-mat/0403409), while its gaps are usually too narrow, and its spin splittings have had only one test against measurement (Sakano et al., arXiv:1205.3005)."}, "notes": ["The bands, and so the gap, were made self-consistent with spin–orbit coupling, with no atom moved.", "Coordinates of k are in the reciprocal axes of the conventional cell.", "The remaining notes are on the crystal's structure and ground state.", "r²SCAN binds monovalent Cu in halides too weakly against divalent Cu and the metal, by 0.3 to 0.5 eV for each Cu atom in our tests against measurement. So it makes the real CuCl, CuBr and CuI unstable, and halides with less Cu too stable.", "r²SCAN+rVV10 puts Cu's and Ag's filled d levels too high, so such a compound's gap is typically 1 to 2 eV too narrow, and can close.", "With spin–orbit coupling a gap in r²SCAN+rVV10 is usually too narrow, so it needn't be nearer the real one than the gap without."], "values": {"r²SCAN_gap_without_the_coupling_eV": 2.8, "r²SCAN_gap_with_the_coupling_eV": 2.4, "valence_top_at": "zone-boundary point k = (0, 0, 1)", "conduction_bottom_at": "near k = (0, 0, 0.83)", "valence_spin_splitting_meV": 0, "valence_spin_splitting_coefficient_α_eV_Å": "under 0.05", "conduction_spin_splitting_meV": 310, "conduction_spin_splitting_coefficient_α_eV_Å": 1.3}, "structure": {"cell": {"a": 7.411, "b": 7.558, "c": 7.564}, "sites": [["Rb", "2a", 0, 0, 0], ["Tl", "2c", 0, 0, 0.5], ["Cu", "4j", 0, 0.5, 0.1831], ["Cl", "8k", 0.1996, 0.3037, 0.7742]], "relaxed_in": "r²SCAN+rVV10", "starting_structure": "a calculated one from the Alexandria database"}, "ground_state": {"method": "r²SCAN+rVV10", "program": "dft", "energy_above_hull_meV_per_atom": 39, "magnetic_order": "none"}, "notes_on_the_results": {"notes": ["Without the coupling, neither edge is a threefold level that lies clear of the other bands, so no split-off energy is given.", "Spins at the valence edge: the band's two branches lie within 1 meV of each other. Near the zone-boundary point k = (0, 0, 1) they have no splitting that is linear in k, or one with a coefficient under 0.05 eV Å. The fit gives about 0.032, which is too small to be resolved here.", "Spins at the conduction edge: the band's two branches lie 310 meV apart. The edge lies 0.138 Å⁻¹ from the zone-boundary point k = (0, 0, 1), where time reversal makes them meet, and 94 meV lower than the band there. Near that point they part by 2αk, with a linear coefficient α of 1.28 eV Å along [0 0 1], 0.87 along [0 1 0], and 0.25 at right angles to both. The spins point towards the point or away from it, in a radial pattern, one way where k lies along [0 0 1] and the other way where it lies across that. Their component along any one axis makes up at most 59% of their squared length, with each direction of k weighted by its splitting squared. Rashba's pattern makes up 0% of the spins' squared length, with the same weights."]}, "run_times": {"this_property": ["r²SCAN single point, 2 runs (8 atoms): 8 s (45 k-points) and 18 s (192 k-points) on 4 vCPUs (Intel Xeon).", "r²SCAN single point with band energies, 3 runs (8 atoms, 45 k-points): from 9 s (bands at 15 k-points) to 16 s (bands at 51 k-points) on 4 vCPUs, summing to 36 s.", "r²SCAN+SOC single point with band energies (8 atoms, 45 k-points, with a search for the band edges over many further k-points): 20 s on 16 vCPUs (AMD EPYC).", "Together these used 9.5 vCPU-minutes."]}}